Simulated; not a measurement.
{"formula": "NbMnIrGa", "space_group": "F-43m", "property": "altermagnetism and spin splitting", "method": {"name": "r²SCAN", "program": "dft", "known_error": "Its classing of a given order agreed with a second analysis for all 137 antiferromagnets in our tests, so it is as sure as the calculated order and structure."}, "notes": ["The values leave out spin–orbit coupling.", "The remaining notes are on the crystal's structure and ground state.", "r²SCAN can give a metal moments that are too large, or that the real one lacks, and can choose the wrong order."], "caution": "The crystal's structure or ground state is in some doubt; see the notes after the results.", "values": {"is_altermagnet": false, "largest_spin_moment_within_a_sphere_μB": 3.47}, "structure": {"cell": {"a": 6.213}, "sites": [["Nb", "4a", 0, 0, 0], ["Mn", "4c", 0.25, 0.25, 0.25], ["Ir", "4d", 0.75, 0.75, 0.75], ["Ga", "4b", 0.5, 0.5, 0.5]], "relaxed_in": "r²SCAN", "starting_structure": "a calculated one from the Open Quantum Materials Database"}, "ground_state": {"method": "r²SCAN", "program": "dft", "energy_above_hull_meV_per_atom": 121, "magnetic_order": "antiferromagnetic"}, "notes_on_the_results": {"notes": ["In the calculated order, spins are opposed in 2/3 of the Mn–Mn pairs at 4.39 Å and in none at 6.21 Å. The real crystal's pattern can be another.", "It isn't an altermagnet, since a translation takes one spin's atoms to the other's, which makes the two spins' bands the same at every k-point. None of the orders that were searched is one.", "The remaining notes are on the crystal's structure and ground state.", "In its magnetic order, a distortion strains the crystal by up to 2.1%, which is averaged out in the structure that is given."]}}